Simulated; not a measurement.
{"reaction": "PbH4 → PbH3 + H", "what": "Loss of H from lead tetrahydride as a radical, in the gas", "about": "Each species is calculated as one uncharged molecule in vacuum, in its lowest form found, whatever its form in a real solid, liquid or vapour. Molecules are chosen to fill series, and some have never been made.", "series": ["Loss of H from MH4 as a radical, in the gas", "Loss of X from PbX4 as a radical, in the gas", "Loss of H from PbHₙ as a radical, in the gas"], "method": {"program": "The DFT code, in Gaussian basis sets, with all electrons and scalar relativity (X2C).", "structures": "Shapes, conformers and spins were searched with the learned potential OrbMol-v2. The lowest few of each spin were then relaxed in PBE0-D3(BJ), which also gave the harmonic vibrations. That used x2c-TZVPPall on C and H, and the energies' basis on other atoms.", "energies": "Single points on those structures, each with a search for lower electronic states, in x2c-TZVPPall (quadruple zeta from K on) with added diffuse functions, and with no counterpoise correction. Open shells are unrestricted, and so is a singlet where that lowers it. Each species has the spin that is lowest in ωB97M-V, which is the main method. ωB97M(2) is a double hybrid.", "CCSD(T)": "On restricted Hartree–Fock orbitals, in x2c-TZVPPall, plus MP2's change on going to x2c-QZVPPall with added diffuse functions. Hf to Hg instead have cc-pwCVTZ-PP and cc-pwCVQZ-PP, with core potentials. The valence is correlated, with any shells just under it, and the rest is frozen. It isn't extrapolated to a complete basis.", "thermal_terms": "An ideal gas at 1 bar, of rigid rotors with PBE0-D3(BJ)'s unscaled harmonic vibrations. The entropy of modes under about 100 cm⁻¹ is damped by Grimme's formula. Only one conformer counts, so entropies and free energies of floppy molecules are rough. All the methods share these terms, and the spin–orbit shift.", "charges_and_bond_orders": "Intrinsic charges and spin populations come from the DFT code's own form of intrinsic atomic orbitals, and bond orders are Wiberg–Mayer indices in similar orbitals.", "spin_orbit_coupling": "Its shift is that of self-consistent two-component PBE0, in a triple-zeta basis with spin–orbit core potentials on heavy atoms. A light degenerate radical has its first-order lowering instead, and a free F, Cl or Br atom has its hydride's shift plus that lowering (an atom's from the DFT code's built-in PBE atom)."}, "check_against_measurements": "On 36 measured main-group bond enthalpies (nearly all to H, halogens or alkyls, and none of them to Ga or In), ωB97M-V is off by a mean of 10 kJ/mol (3.1%), and passes the marks that were set beforehand. Its changes between like molecules are 18% off, and 40 of the 40 clear ones have the right sign. The other methods' mean errors are PBE0-D3(BJ) 4.7% on 39, r²SCAN-D4 5.4% on 39, ωB97M(2) 3.3%, CCSD(T) 3.3% on 38. Cases that the two ωB97M functionals were probably fitted to don't count for those.", "check_of_the_search": "Of 139 random reactions that were searched again, with 2.5 times the effort and other random starts, 0 of 263 species and 2 of 32 saddles came out over 4 kJ/mol lower. The largest fall in a barrier was 41 kJ/mol (13%). The reaction enthalpies moved by a mean of 0.1 kJ/mol (0.04%). That leaves out 1 whose repeat hadn't ended.", "products_less_reactants": {"enthalpy_at_298_K_kJ_per_mol": {"ωB97M-V": 280.5, "PBE0-D3(BJ)": 269.4, "r²SCAN-D4": 267.9, "ωB97M(2)": 282.5, "CCSD(T)": 281.7}, "agreement": "The 5 values agree on its sign. They span 15 kJ/mol, or 5% of ωB97M-V's.", "its_parts_kJ_per_mol": {"ωB97M-V electronic energy": 298.4, "spin–orbit shift": -1.8, "PBE0-D3(BJ) zero-point energy": -21.7, "heating to 298 K": 5.6}, "PBE0-D3(BJ)_entropy_at_298_K_J_per_mol_K": 126, "ωB97M-V_Gibbs_energy_at_1_bar_kJ_per_mol": {"298 K": 243, "500 K": 217, "700 K": 190}, "D3(BJ)_dispersion's_part_of_PBE0's_value_kJ_per_mol": 1.2}, "the_broken_bond_in_PBE0-D3(BJ)": {"ligand": "H", "distances_Å": {"Pb–H": 1.747}, "bond_order": 0.95, "relaxed_force_constant_N_per_m": 202, "ligand's_intrinsic_charge_e": -0.11, "ligand's_Bader_charge_e": -0.24, "electronic_energy_to_part_the_unrelaxed_fragments_kJ_per_mol": 288, "their_relaxation_afterwards_kJ_per_mol": {"the rest": -1, "the ligand": 0}}, "ceilings_on_the_rate": {"method": "A rough ceiling, as no path was searched: the equilibrium constant, times the rate at which the two products would rejoin if every collision of hard spheres 5 Å across did so, and at most kT/h. A barrier to rejoining, a change of spin or the need to line up makes the real rate lower, perhaps by powers of ten. It's the forward rate alone, in the high-pressure limit, so a small molecule at a reactor's pressure can be far slower, and a surface far faster. The rates aren't checked against measurements, and an error of 10 kJ/mol changes one 8-fold at 300 °C. The methods share their entropies, whose error can be tenfold too, and isn't in the spread.", "200 °C": {"log10_of_the_rate_per_s": {"ωB97M-V": -13.8, "PBE0-D3(BJ)": -12.5, "r²SCAN-D4": -12.4, "ωB97M(2)": -14.0, "CCSD(T)": -13.9}, "spread_across_methods_in_powers_of_ten": 1.6, "in_ωB97M-V": {"set_by": "the products' parting", "ΔH_kJ_per_mol": 282, "log10_of_the_prefactor_of_exp(−ΔH/RT)_per_s": 17.4}}, "300 °C": {"log10_of_the_rate_per_s": {"ωB97M-V": -8.4, "PBE0-D3(BJ)": -7.3, "r²SCAN-D4": -7.2, "ωB97M(2)": -8.5, "CCSD(T)": -8.5}, "spread_across_methods_in_powers_of_ten": 1.3, "in_ωB97M-V": {"set_by": "the products' parting", "ΔH_kJ_per_mol": 283, "log10_of_the_prefactor_of_exp(−ΔH/RT)_per_s": 17.5}}, "400 °C": {"log10_of_the_rate_per_s": {"ωB97M-V": -4.6, "PBE0-D3(BJ)": -3.7, "r²SCAN-D4": -3.6, "ωB97M(2)": -4.7, "CCSD(T)": -4.6}, "spread_across_methods_in_powers_of_ten": 1.1, "in_ωB97M-V": {"set_by": "the products' parting", "ΔH_kJ_per_mol": 284, "log10_of_the_prefactor_of_exp(−ΔH/RT)_per_s": 17.5}}}, "species": [{"species": "PbH4", "name": "lead tetrahydride", "formula": "H4Pb", "spin": "singlet", "starts_relaxed": {"by the learned potential": 16, "by DFT, until clearly higher": 3}, "in_PBE0-D3(BJ)": {"bonds_to_the_centre": [{"ligand": "H", "count": 4, "distances_Å": {"Pb–H": 1.747}, "bond_order": 0.95, "relaxed_force_constant_N_per_m": 202, "ligand's_intrinsic_charge_e": -0.11}], "angles_degrees": {"H–Pb–H": [109, 110]}, "centre's_charge_e": {"intrinsic": 0.43, "Bader": 0.98}, "dipole_moment_D": 0.01, "highest_filled_level_eV": -8.91, "orbital_gap_eV": 8.1, "zero_point_energy_kJ_per_mol": 64.3, "entropy_at_298_K_J_per_mol_K": 238, "strongest_harmonic_infrared_bands_[cm⁻¹,km/mol]": [[616, 394], [1884, 667]], "atoms_Å": "Pb 0.000 0.000 0.000; H -0.170 1.309 -1.144; H -0.905 0.370 1.447; H 1.686 -0.207 0.405; H -0.613 -1.476 -0.705"}}, {"species": "PbH3", "name": "lead trihydride", "formula": "H3Pb", "spin": "doublet", "⟨S²⟩_in_ωB97M-V": 0.752, "starts_relaxed": {"by the learned potential": 16, "by DFT, until clearly higher": 3}, "in_PBE0-D3(BJ)": {"bonds_to_the_centre": [{"ligand": "H", "count": 3, "distances_Å": {"Pb–H": 1.774}, "bond_order": 0.95, "relaxed_force_constant_N_per_m": 178, "ligand's_intrinsic_charge_e": -0.11}], "angles_degrees": {"H–Pb–H": [109]}, "centre's_charge_e": {"intrinsic": 0.32, "Bader": 0.76}, "centre's_intrinsic_spin_population": 0.81, "dipole_moment_D": 0.5, "highest_filled_level_eV": -6.15, "orbital_gap_eV": 2.78, "zero_point_energy_kJ_per_mol": 42.6, "entropy_at_298_K_J_per_mol_K": 249, "strongest_harmonic_infrared_bands_[cm⁻¹,km/mol]": [[621, 125], [631, 81], [1697, 71], [1778, 608]], "atoms_Å": "Pb 0.000 0.000 0.000; H 1.727 0.344 -0.214; H -0.679 -0.529 -1.552; H -0.828 1.482 0.517"}}, {"species": "H", "name": "hydrogen atom", "formula": "H", "smiles": "[H]", "spin": "doublet", "⟨S²⟩_in_ωB97M-V": 0.75}], "run_times": ["search over shapes, conformers and spins, with the learned potential OrbMol-v2, 2 runs (4 to 5 atoms): 14 to 17 s each on 4 vCPUs (AMD EPYC).", "PBE0-D3(BJ) relaxations and vibrations, in the DFT code, 3 runs (1 to 5 atoms): 4 to 155 s each on 4 vCPUs (AMD EPYC, Intel Xeon).", "single points in four functionals, with PBE0's charges and bond orders, in the DFT code, 3 runs (1 to 5 atoms): 7 to 49 s each on 4 vCPUs (AMD EPYC, Intel Xeon).", "PBE0 single points without and with spin–orbit coupling, in the DFT code, 3 runs (1 to 5 atoms): 3 to 15 s each on 4 vCPUs (AMD EPYC).", "CCSD(T) in a triple-zeta basis, and MP2 in a quadruple-zeta one, in the DFT code, 2 runs (4 to 5 atoms): 10 s each on 8 vCPUs (AMD EPYC).", "CCSD(T) in a triple-zeta basis, and MP2 in a quadruple-zeta one, in the DFT code (1 atoms): 2 s on 4 vCPUs (AMD EPYC).", "PBE0-D3(BJ) single points of the two unrelaxed fragments, in the DFT code (4 atoms): 7 s on 4 vCPUs (AMD EPYC)."]}